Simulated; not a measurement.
{"title": "HCl breaking the Ge–Ge back bond of (*Ge)₃Ge(CH₃), on Ge(111), with one H on each top Ge atom", "sort": "cleavage of a back bond", "process": "chemical etching, by neutral molecules or atoms in a vacuum, with no ions, light or solvent", "equation": "(*Ge)₃Ge(CH₃) + HCl(g) → (*Ge)₂GeCl(CH₃) + *GeH", "notation": "A star marks an atom that is bound to the rest of the solid, a dot a dangling bond, and (g) one molecule or atom in the gas.", "surface": "Ge(111), with one H on each top Ge atom. On the reacting Ge atom, CH₃ took the place of H.", "molecules": ["HCl, hydrogen chloride"], "series": [{"series": "A molecule breaks one of a surface atom's bonds (the proton's relay: none; the surface: Ge(111), with one H on each top Ge atom; the site: 1; the bond: to *Ge (a back bond); the atom's end groups: (CH₃); the atom's bonds to the solid: 3)", "what_changes": "the etchant", "here": "HCl"}, {"series": "A molecule breaks one of a surface atom's bonds (the etchant: HCl; the proton's relay: none; the surface: Ge(111), with one H on each top Ge atom; the site: 1; the bond: to *Ge (a back bond); the atom's bonds to the solid: 3)", "what_changes": "the atom's end groups", "here": "(CH₃)"}, {"series": "A molecule breaks one of a surface atom's bonds (the etchant: HCl; the proton's relay: none; the atom's end groups: (CH₃); the atom's bonds to the solid: 3; the kind of bond: one to the solid)", "what_changes": "the surface and its site", "here": "Ge(111), with one H on each top Ge atom; site 1; (*Ge)₃Ge(CH₃); bond to *Ge (a back bond)"}], "method": {"slab": "The slab was cut from the bulk crystal, with 3 bilayers and an H-capped back. The lowest bilayer and its H are held. For this record DFT relaxed all but the 27 held atoms of the slab's 75 (Ge₅₄CH₂₀), in a periodic cell of 12.00 by 12.00 Å at 120° (1.25 nm²) that is 25 Å high.", "dft": "Plane-wave PAW DFT, with a cutoff of 510 eV (around which the plane waves fade out), a 2×2 mesh of k-points shifted from Γ by 0.5 and 0.5 of a step, Gaussian smearing of 0.01 eV and a dipole correction. Each gas is one molecule in a box, at the same cutoff. Structures were converged on r²SCAN+rVV10's own forces, to 0.03 eV/Å unless a doubt says otherwise, by our optimiser, in which a learned potential only chooses the next point. Each energy is then a single point with a search for lower electronic states, magnetic ones included. The values in HSE06-D3(BJ), rev-vdW-DF2, RPBE and ωB97M-V are such single points on r²SCAN+rVV10's structures, and not those methods' own minima or saddles. RPBE has no dispersion term, so can put a state that dispersion binds, as it does a large adsorbed molecule, far too high.", "search": "Paths were searched with the potential PET-MAD (PET-MAD-S 1.6, learned from r²SCAN without spin), with D3(BJ) added. From 3 choices of reacting atoms it relaxed 102 poses with the bonds half made, tried to climb from 8 of them to saddles, and drove the bonds from 10 other starts, and found 6 paths, repeats included. 3 of the lowest paths were then tried in DFT. The record gives one that runs downhill from the gas if there is one, and otherwise the lowest, preferring those without side reactions. Each saddle has a negative curvature in DFT, and was followed down on both sides. A lower path, or another reaction altogether, may exist. Any barrier between the gas and the path's start wasn't searched for in DFT. Beside those counts, a second search from 27 new starts, with another learned potential, offered DFT one further path.", "zero_point_terms": "They are harmonic, from the vibrations of 15 atoms at and around the reacting bonds, with all the others held.", "warnings": "The optimiser's points go through the program's interface for dynamics, which can warn of a trajectory's energy whenever the search jumps to an unrelated structure. A real change of electronic state at a given structure shows against its single point, and is then listed as a doubt."}, "known_errors": ["Where 17 saddles from the same search were set against experiments, mostly for small molecules on silicon and metals, r²SCAN+rVV10's energy from the gas was off by 0.38 eV on average (70% of their mean size), and too low in 16. Against seven measured activation energies of eliminations from silanes, halodisilanes and germanes in the gas, r²SCAN+rVV10 with zero-point terms was off by 0.18 eV on average (8%), and missed our mark on the changes between like reactions (0.28 eV off, or about 100% of their mean size). On those molecules ωB97M-V (7%) and CCSD(T) (5%) met our marks. The highest step of one atom's removal didn't predict the measured activation energies of eight whole etches of Si and SiO₂, and missed our mark. Three of those, all by halogens or their atoms, had a stage for which no path to a stable product was found, and the other five were off by 0.8 eV on average (about 80%).", "In a random 44 steps with a whole barrier, a harder search from another seed moved that by a mean 0.04 eV (3%), and lowered no highest saddle by over 0.05 eV, but in two it found only a barrier 0.3 or 0.5 eV (5 or 48%) higher. Of eight with a partial or stray path, it lowered one by 1.05 eV (75% of those barriers' mean). Of 11 with no barrier, it gave a saddle in one. ", "Energies are electronic ones, extrapolated to no smearing, with no zero-point, thermal or entropy terms and no spin–orbit coupling. They hold for this slab and coverage, and the slab's size wasn't varied for this case."], "doubts": ["Some of these results are doubtful; see the notes after them."], "reacting_bonds": {"mechanism_searched": "The reacting Ge atom gains Cl, and the Ge atom from which it parts gains H.", "site_and_mechanism": "directly", "bonds_to_form": ["Ge46–Cl76", "Ge39–H77"], "bonds_to_break": ["Cl76–H77", "Ge46–Ge39"]}, "outcome": "One saddle was found on the path.", "values": [{"quantity": "barrier", "definition": "The energy of the saddle less that of the path's start.", "eV": {"r²SCAN+rVV10": 1.74, "HSE06-D3(BJ)": 1.89, "rev-vdW-DF2": 1.65, "RPBE": 2.04, "ωB97M-V": 1.97}, "agreement": "The slab's 4 methods with dispersion span 0.32 eV, or 18% of r²SCAN+rVV10's value.", "zero_point_term_to_add_eV": {"r²SCAN+rVV10": -0.04}}, {"quantity": "saddle's energy from the gas", "definition": "The energy of the saddle less that of the reactants apart. It's negative where the saddle lies below the gas's level.", "eV": {"r²SCAN+rVV10": 1.59, "HSE06-D3(BJ)": 1.69, "rev-vdW-DF2": 1.49, "RPBE": 2.07, "ωB97M-V": 1.83}, "agreement": "The slab's 4 methods with dispersion agree on the sign, and span 0.34 eV, or 21% of r²SCAN+rVV10's value. RPBE, without dispersion, has the same sign as r²SCAN+rVV10.", "zero_point_term_to_add_eV": {"r²SCAN+rVV10": -0.02}}, {"quantity": "reverse barrier", "definition": "The energy of the saddle less that of the path's end.", "eV": {"r²SCAN+rVV10": 1.15, "HSE06-D3(BJ)": 1.19, "rev-vdW-DF2": 1.02, "RPBE": 1.05, "ωB97M-V": 1.41}, "agreement": "The slab's 4 methods with dispersion span 0.39 eV, or 34% of r²SCAN+rVV10's value.", "zero_point_term_to_add_eV": {"r²SCAN+rVV10": -0.09}}, {"quantity": "largest rise", "definition": "Each method's own largest rise from one state to a later one, between the reactants and the products, among the states that it calculated. In r²SCAN+rVV10 it's from the path's start to the saddle.", "eV": {"r²SCAN+rVV10": 1.74, "HSE06-D3(BJ)": 1.89, "rev-vdW-DF2": 1.65, "RPBE": 2.07, "ωB97M-V": 1.97}, "agreement": "The slab's 4 methods with dispersion span 0.32 eV, or 18% of r²SCAN+rVV10's value.", "zero_point_term_to_add_eV": {"r²SCAN+rVV10": -0.04}}, {"quantity": "adsorption energy", "definition": "The energy of the path's start less that of the reactants apart. It's negative where the gas binds, before it reacts. Only places near the reacting sites were searched.", "eV": {"r²SCAN+rVV10": -0.15, "HSE06-D3(BJ)": -0.2, "rev-vdW-DF2": -0.16, "RPBE": 0.04, "ωB97M-V": -0.14}, "agreement": "The slab's 4 methods with dispersion agree on the sign, and span 0.06 eV, or 40% of r²SCAN+rVV10's value. RPBE, without dispersion, has the opposite sign to r²SCAN+rVV10.", "zero_point_term_to_add_eV": {"r²SCAN+rVV10": 0.02}}, {"quantity": "reaction energy", "definition": "The energy of the path's end less that of the reactants apart. It's negative where the step releases energy. The product is the minimum in which this path ends, and may not be the lowest.", "eV": {"r²SCAN+rVV10": 0.44, "HSE06-D3(BJ)": 0.5, "rev-vdW-DF2": 0.48, "RPBE": 1.02, "ωB97M-V": 0.42}, "agreement": "The slab's 4 methods with dispersion agree on the sign, and span 0.08 eV, or 18% of r²SCAN+rVV10's value. RPBE, without dispersion, has the same sign as r²SCAN+rVV10.", "zero_point_term_to_add_eV": {"r²SCAN+rVV10": 0.07}}, {"quantity": "reaction energy to the lowest product found", "definition": "The same equation's energy, to the lowest product found, which was built from another form of it by exchanging the places of unlike groups on one or two atoms, and relaxed by DFT. No path to that product was calculated. This case's series take this value. Its route or site: directly. In it Ge39 is bonded to H77, Ge30, Ge54 and Ge48; Ge46 is bonded to C72, Cl76, Ge40 and Ge37; Cl76 is bonded to Ge46; H77 is bonded to Ge39.", "eV": {"r²SCAN+rVV10": 0.38, "HSE06-D3(BJ)": 0.44, "rev-vdW-DF2": 0.41, "RPBE": 0.95, "ωB97M-V": 0.39}, "agreement": "The slab's 4 methods with dispersion agree on the sign, and span 0.06 eV, or 16% of r²SCAN+rVV10's value. RPBE, without dispersion, has the same sign as r²SCAN+rVV10."}], "rate_constants": {"about": "log₁₀ of rates in s⁻¹ over one saddle at one site, by harmonic transition-state theory. Each takes its method's energies, and r²SCAN+rVV10's quantum vibrations of the atoms that the zero-point terms cover, with those under 50 cm⁻¹ raised to that. The spread is that of the methods with dispersion. It isn't the whole error, since tunnelling, other paths, anharmonic motion and the other atoms' entropy are left out. None is given where a barrier is too low for the theory, or from a molecule that the method binds by under 3kT. They haven't been checked against measurements, and aren't rates of growth or etching.", "tables": [{"of": "From the gas over the saddle. It's for a free site and an ideal gas at 1 Torr, and holds while adsorbed molecules mostly desorb again. None is given where they would mostly fill the site.", "rates": [{"celsius": 25, "log10_per_second": {"r²SCAN+rVV10": -23.8, "HSE06-D3(BJ)": -25.5, "rev-vdW-DF2": -22.2, "RPBE": -32.0, "ωB97M-V": -27.9}, "spread_in_decades": 5.7}, {"celsius": 250, "log10_per_second": {"r²SCAN+rVV10": -12.4, "HSE06-D3(BJ)": -13.4, "rev-vdW-DF2": -11.5, "RPBE": -17.1, "ωB97M-V": -14.8}, "spread_in_decades": 3.3}, {"celsius": 600, "log10_per_second": {"r²SCAN+rVV10": -6.2, "HSE06-D3(BJ)": -6.8, "rev-vdW-DF2": -5.7, "RPBE": -9.0, "ωB97M-V": -7.6}, "spread_in_decades": 1.9}]}, {"of": "From the path's start over the saddle. The molecule can desorb instead, so this doesn't rank gases by how readily they react.", "rates": [{"celsius": 25, "log10_per_second": {"r²SCAN+rVV10": -17.1, "HSE06-D3(BJ)": -19.6, "rev-vdW-DF2": -15.5, "RPBE": null, "ωB97M-V": -20.9}, "spread_in_decades": 5.4}, {"celsius": 250, "log10_per_second": {"r²SCAN+rVV10": null, "HSE06-D3(BJ)": -6.3, "rev-vdW-DF2": null, "RPBE": null, "ωB97M-V": null}}]}, {"of": "Backwards from the path's end over the saddle.", "rates": [{"celsius": 25, "log10_per_second": {"r²SCAN+rVV10": -5.0, "HSE06-D3(BJ)": -5.7, "rev-vdW-DF2": -2.7, "RPBE": -3.2, "ωB97M-V": -9.4}, "spread_in_decades": 6.7}, {"celsius": 250, "log10_per_second": {"r²SCAN+rVV10": 2.9, "HSE06-D3(BJ)": 2.6, "rev-vdW-DF2": 4.2, "RPBE": 3.9, "ωB97M-V": 0.4}, "spread_in_decades": 3.8}, {"celsius": 600, "log10_per_second": {"r²SCAN+rVV10": 7.2, "HSE06-D3(BJ)": 7.0, "rev-vdW-DF2": 8.0, "RPBE": 7.8, "ωB97M-V": 5.7}, "spread_in_decades": 2.3}]}]}, "states": {"about": "All of these are r²SCAN+rVV10's, unless a key names another method. An atom's number is its place in the cell, and a bonded neighbour is any atom within about 1.3 times the sum of the covalent radii, which at a saddle can be a mere contact. Energies count from the surface before the step, with any arriving gas far away. An imaginary wavenumber is from DFT's curvature along a direction that the optimiser's model gave, so its size is a lower limit. Stiff vibrations are the harmonic ones above 1300 cm⁻¹, of the atoms around the reacting bonds alone. Bader's charges are left out where their basins were doubtful, and on a slab with covalent bonds between like atoms, where their signs can mislead. Löwdin's are on another scale, and are too positive by the electrons that their orbitals miss, as their mean shows. A slab's gap and edges are those of the whole thin slab at its k-points, surface states and underside included, so they aren't the material's own. Those points omit Γ, so they can overstate even the slab's gap, and serve only to compare states. Where a molecule has no bound empty level, its LUMO is a state of its box. The dipole is the whole cell's, and is positive where its positive end is on top.", "in_order": [{"state": "the surface before the step", "is": "a minimum", "lengths_Å": {"Ge46–Ge39": 2.44}, "stiff_vibrations_per_cm": [1447, 1451, 2027, 2032, 3032, 3124, 3125], "bonded_neighbours_Å": {"Ge39": "Ge30 2.44, Ge54 2.44, Ge46 2.44, Ge48 2.44", "Ge46": "C72 1.97, Ge40 2.44, Ge39 2.44, Ge37 2.44"}, "loewdin_charges_e": {"Ge39": 0.0, "Ge46": 0.3, "mean of all atoms": 0.03}, "gap_eV": {"r²SCAN+rVV10": 1.48, "HSE06-D3(BJ)": 1.82}, "band_edges_from_the_vacuum_eV": {"r²SCAN+rVV10": {"highest_filled": -4.55, "lowest_empty": -3.07}, "HSE06-D3(BJ)": {"highest_filled": -4.72, "lowest_empty": -2.9}}, "dipole_e_Å": 0.1}, {"state": "the arriving gas", "is": "a molecule of HCl", "lengths_Å": {"Cl76–H77": 1.28}, "stiff_vibrations_per_cm": [2972], "bonded_neighbours_Å": {"Cl76": "H77 1.28", "H77": "Cl76 1.28"}, "loewdin_charges_e": {"Cl76": -0.19, "H77": 0.28, "mean of all atoms": 0.05}, "homo_lumo_gap_eV": {"r²SCAN+rVV10": 7.77, "HSE06-D3(BJ)": 8.29}}, {"state": "the path's start", "is": "a minimum", "energy_eV": -0.15, "lengths_Å": {"Ge46–Cl76": 5.6, "Ge39–H77": 4.65, "Cl76–H77": 1.29, "Ge46–Ge39": 2.44}, "stiff_vibrations_per_cm": [1446, 1450, 1946, 2033, 2745, 3030, 3122, 3126], "bonded_neighbours_Å": {"Ge39": "Ge54 2.44, Ge30 2.44, Ge46 2.44, Ge48 2.44", "Ge46": "C72 1.97, Ge39 2.44, Ge40 2.44, Ge37 2.44", "Cl76": "H77 1.29", "H77": "Cl76 1.29"}, "loewdin_charges_e": {"Ge39": 0.0, "Ge46": 0.3, "Cl76": -0.2, "H77": 0.25, "mean of all atoms": 0.03}, "gap_eV": {"r²SCAN+rVV10": 1.48, "HSE06-D3(BJ)": 1.82}, "dipole_e_Å": -0.09}, {"state": "the saddle", "is": "a saddle", "energy_eV": 1.59, "lengths_Å": {"Ge46–Cl76": 3.07, "Ge39–H77": 1.76, "Cl76–H77": 2.03, "Ge46–Ge39": 2.93}, "angles_deg": {"H77–Cl76–Ge46": 33, "Ge39–Ge46–Cl76": 72, "Cl76–H77–Ge39": 138, "Ge46–Ge39–H77": 34}, "imaginary_wavenumber_per_cm": 385, "stiff_vibrations_per_cm": [1426, 1432, 2055, 2115, 3045, 3147, 3157], "bonded_neighbours_Å": {"Ge39": "H77 1.76, Ge54 2.43, Ge48 2.45, Ge30 2.49, Ge46 2.93", "Ge46": "H77 1.75, C72 1.97, Ge37 2.44, Ge40 2.45, Ge39 2.93", "Cl76": "none", "H77": "Ge46 1.75, Ge39 1.76"}, "loewdin_charges_e": {"Ge39": 0.13, "Ge46": 0.44, "Cl76": -0.54, "H77": 0.06, "mean of all atoms": 0.03}, "gap_eV": {"r²SCAN+rVV10": 1.35, "HSE06-D3(BJ)": 1.73}, "dipole_e_Å": -0.35}, {"state": "the path's end", "is": "a minimum", "energy_eV": 0.44, "lengths_Å": {"Ge46–Cl76": 2.22, "Ge39–H77": 1.53, "Cl76–H77": 2.79, "Ge46–Ge39": 3.65}, "stiff_vibrations_per_cm": [1442, 1443, 2066, 2069, 2072, 3045, 3131, 3167], "bonded_neighbours_Å": {"Ge39": "H77 1.53, Ge30 2.39, Ge54 2.41, Ge48 2.41", "Ge46": "C72 1.97, Cl76 2.22, Ge40 2.48, Ge37 2.48", "Cl76": "Ge46 2.22", "H77": "Ge39 1.53"}, "loewdin_charges_e": {"Ge39": 0.11, "Ge46": 0.54, "Cl76": -0.29, "H77": -0.06, "mean of all atoms": 0.03}, "gap_eV": {"r²SCAN+rVV10": 1.54, "HSE06-D3(BJ)": 1.88}, "dipole_e_Å": -0.06}]}, "structures": {"about": "Positions in Å of the reacting groups and the atoms that hold them, with the vacuum along +z. The minima and saddles are r²SCAN+rVV10's. The slab is periodic in its plane, so two bonded atoms may be printed a cell apart.", "the path's start": "Ge30 4.00 4.62 11.61; Ge37 2.01 8.07 14.05; Ge39 3.99 4.63 14.05; Ge40 5.99 8.08 14.04; Ge46 4.01 6.93 14.88; Ge48 6.00 3.46 14.79; Ge54 2.01 3.46 14.83; C72 4.03 6.91 16.84; Cl76 7.66 4.70 18.50; H77 7.02 4.13 17.53", "the saddle": "Ge30 4.02 4.66 11.66; Ge37 1.97 8.04 13.96; Ge39 4.04 4.47 14.14; Ge40 6.04 8.11 14.13; Ge46 3.97 7.24 15.09; Ge48 6.07 3.32 14.91; Ge54 1.96 3.45 14.89; C72 3.48 7.60 16.96; Cl76 5.88 5.67 16.93; H77 4.57 5.61 15.37", "the path's end": "Ge30 4.00 4.53 11.50; Ge37 2.00 8.17 14.19; Ge39 4.01 4.56 13.89; Ge40 6.02 8.17 14.19; Ge46 4.01 7.79 15.60; Ge48 5.99 3.53 14.80; Ge54 2.02 3.53 14.80; C72 4.01 8.98 17.17; Cl76 4.02 5.94 16.83; H77 4.01 6.08 14.04"}, "notes_on_the_results": {"doubts": ["Another proposed path, which might be lower, came to nothing in DFT. A fragment took another site first."]}, "run_times": ["relaxations with the learned potential PET-MAD and D3(BJ) (75 atoms): 41 s on 8 vCPUs (Intel Xeon).", "r²SCAN+rVV10 relaxation, with the learned potential PET-MAD choosing the steps, 6 runs (75 to 77 atoms): 57 to 123 s each on 16 vCPUs (AMD EPYC, AMD EPYC 9755, Intel Xeon).", "r²SCAN+rVV10 single point, with a search for lower electronic states, 9 runs (75 to 77 atoms): 111 to 331 s each on 16 vCPUs (AMD EPYC, AMD EPYC 9755, Intel Xeon).", "search for the step's paths with the learned potential PET-MAD and D3(BJ) (77 atoms): 2,458 s on 16 vCPUs (AMD EPYC).", "starts for a second search with the learned potential PET-MAD and D3(BJ) (77 atoms): 160 s on 8 vCPUs (Intel Xeon).", "searches for saddles and their ends with a learned potential, and not DFT (77 atoms): 54 s on one shared H100.", "single points on a second search's paths with the learned potential PET-MAD and D3(BJ) (77 atoms): 39 s on 4 vCPUs (AMD EPYC).", "r²SCAN+rVV10 relaxation of a molecule in the DFT code, with the learned potential PET-MAD choosing the steps (2 atoms): 11 s on 8 vCPUs (AMD EPYC).", "r²SCAN+rVV10 single point of a molecule in the DFT code, with a search for lower electronic states (2 atoms): 14 s on 8 vCPUs (AMD EPYC).", "r²SCAN+rVV10 search for saddles and their ends in the DFT code, with the learned potential PET-MAD choosing the steps (77 atoms): 3,027 s on 16 vCPUs (Intel Xeon).", "rev-vdW-DF2 single point, with a search for lower electronic states, 2 runs (75 to 77 atoms): 138 to 139 s each on 16 vCPUs (AMD EPYC 9755, Intel Xeon).", "RPBE single point, with a search for lower electronic states, 2 runs (75 to 77 atoms): 131 s each on 16 vCPUs (AMD EPYC 9755, Intel Xeon).", "HSE06-D3(BJ) single point, with a search for lower electronic states (77 atoms): 21 s on one H100.", "ωB97M-V single point, with a search for lower electronic states (77 atoms): 50 s on one H100.", "rev-vdW-DF2 single point of a molecule in the DFT code, with a search for lower electronic states (2 atoms): 8 s on 8 vCPUs (AMD EPYC).", "RPBE single point of a molecule in the DFT code, with a search for lower electronic states (2 atoms): 5 s on 8 vCPUs (AMD EPYC).", "HSE06-D3(BJ) single point of a molecule in the DFT code, with a search for lower electronic states (2 atoms): 11 s on 8 vCPUs (AMD EPYC).", "ωB97M-V single point of a molecule in the DFT code, with a search for lower electronic states (2 atoms): 29 s on 8 vCPUs (AMD EPYC).", "HSE06-D3(BJ) single point, with a search for lower electronic states (75 atoms): 795 s on 16 vCPUs (Intel Xeon).", "ωB97M-V single point, with a search for lower electronic states (75 atoms): 2,797 s on 16 vCPUs (AMD EPYC).", "rev-vdW-DF2 single points on 3 structures in the DFT code, with a search for lower electronic states (77 atoms): 388 s on 16 vCPUs (Intel Xeon).", "RPBE single points on 3 structures in the DFT code, with a search for lower electronic states (77 atoms): 261 s on 16 vCPUs (AMD EPYC).", "HSE06-D3(BJ) single points on 3 structures in the DFT code, with a search for lower electronic states (77 atoms): 2,480 s on 16 vCPUs (Intel Xeon).", "ωB97M-V single points on 3 structures in the DFT code, with a search for lower electronic states (77 atoms): 8,582 s on 16 vCPUs (Intel Xeon).", "r²SCAN+rVV10 force constants by finite differences in the DFT code, 4 runs (75 to 77 atoms): 912 to 2,183 s each on 16 vCPUs (Intel Xeon).", "r²SCAN+rVV10 force constants by finite differences in the DFT code (2 atoms): 21 s on 8 vCPUs (AMD EPYC)."]}